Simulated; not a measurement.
{"formula": "RuSb2", "space_group": "Pnnm", "property": "the paramagnet's gap, local moments and mass enhancement, from its d electrons' repulsion", "method": {"name": "DFT+DMFT, starting from the crystal as relaxed in r²SCAN", "program": "w2dynamics 1.1.5; Quantum ESPRESSO 7.5; TRIQS 4.0.2", "settings": {"double_counting": "fixed", "bands": "pbesol", "kelvin": 600, "anion_u": true}, "run_in": "PBEsol+DMFT at 600 K with a fixed double counting", "by_quantity": ["band gap: PBEsol+DMFT at 600 K with a fixed double counting, paramagnetic"], "in_general": "Dynamical mean-field theory solves open d shells' density–density repulsion by quantum Monte Carlo, without magnetic order, spin–orbit coupling or correlations between atoms. It starts from DFT, with a fixed U lowering anions' p levels. U is from linear response (±0.5 eV), and J 70% of the atom's. Gaps are mostly within 1 eV of measurement (Fe₂O₃'s is nearly doubled), γ within about threefold. Some Mott insulators stay metallic. This calculation starts from PBEsol's bands. In our tests its gaps on r²SCAN's and PBEsol's bands differed by up to about 0.8 eV, either way. On r²SCAN's its γ was lower in 9 of 10 metals, typically by 15%, and so further below measurement in 8. On r²SCAN's bands over a third of the high-spin oxides of Mn, Fe and Co didn't settle, and so got no values. On PBEsol's, the fluoride MnF₂'s gap is 2 to 4 eV too narrow. Quantum ESPRESSO gives the bands and U. TRIQS gives the orbitals and lattice sums, and w2dynamics the Monte Carlo, which TRIQS repeats. Our own scripts run the loop, fit the self-energy, and derive gaps, masses and γ.", "caveats": ["Hund's coupling, the double counting and the use of a U on anions were chosen here to suit measured gaps, masses and heat capacities, perhaps including this crystal's."]}, "notes": ["DFT+DMFT of the paramagnet at 600 K, by w2dynamics and TRIQS on Quantum ESPRESSO's PBEsol bands without spin. The p levels are lowered by a fixed U, from linear response in other compounds: 2 eV on Sb. The d shells have U from linear response and J at 70% of the free atom's: 4.5 and 0.62 eV for Ru. The double counting is fixed at the bands' own d counts, which holds the shells near those, in place of the density's feedback."], "caution": "Some of these results are doubtful; see the notes after them.", "structure": {"cell": {"a": 5.979, "b": 6.714, "c": 3.214}, "sites": [["Ru", "2a", 0, 0, 0], ["Sb", "4g", 0.1825, 0.3588, 0]], "relaxed_in": "r²SCAN", "starting_structure": "a measured one from the Crystallography Open Database"}, "values": {"paramagnet's_state_by_DMFT_(insulator_semimetal_bad_metal_damped_metal_or_Fermi_liquid)": "semimetal", "paramagnet's_gap_by_DMFT_in_eV": 0, "magnetic_ions'_share_of_the_states_at_the_poorer_edge_of_the_gap_by_DMFT_taken_as_0_if_there_is_no_gap_or_a_wide_band_sets_it_in_%": 0, "mass_enhancement_by_DMFT": null, "electronic_heat_capacity_coefficient_γ_by_DMFT_per_formula_unit_in_mJ/(mol_K²)": null, "paramagnet's_largest_lasting_local_moment_along_one_axis_by_DMFT_in_μB": 0.0, "largest_instantaneous_local_moment_along_one_axis_by_DMFT_in_μB": 1.41}, "notes_on_the_results": {"notes": ["The paramagnet has no gap. Within a few kT of the Fermi level it has 0.12 states per eV per atom, where the bands have a gap of 0.1 eV. That is a semimetal, or a gap too narrow to survive at 600 K, so no mass is given. A gap under 0.2 eV counts as none here.", "Ru's d shell holds 7.69 electrons with its share of the bonds (7.64 in the bands), and that number fluctuates by ±0.92. Electrons in each orbital (x lies along a, and z at right angles to a and b): eg 1.33; eg 1.49; t₂g 1.77; t₂g 1.81; t₂g (dz²) 1.29.", "Ru's moment is 1.41 μB at any instant, as a root mean square along one axis, and 0.02 μB of that lasts rather than being screened. Independent electrons with these occupations would have 1.29 μB at any instant. Its d states peak at about −1.5 and +0.5 eV from the Fermi level. Peaks that lie over 1 eV away are rough, and may merge. A broad band may give none, though it holds many states. A lasting moment is the square root of the spin's correlation over an imaginary time of ħ/2kT. In a Fermi liquid it shrinks on cooling, and under about 0.15 μB it can't be told from zero."], "on_the_method": {"caveats": ["The paramagnet has no gap. Within a few kT of the Fermi level it has 0.12 states per eV per atom, where the bands have a gap of 0.1 eV. That is a semimetal, or a gap too narrow to survive at 600 K, so no mass is given."]}}, "run_times": {"this_calculation": ["Quantum ESPRESSO, DFPT@PBEsol linear-response Hubbard U with its ground state (6 atoms, 1 perturbed atom, coarse k- and q-meshes): 2.3 min on 16 vCPUs (AMD EPYC)."]}}